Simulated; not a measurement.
{"formula": "Sc6ReO12", "space_group": "R-3", "property": "electronic permittivity and Born charges", "method": {"name": "HSE06 perturbation theory, with the ions held, on the structure from r²SCAN, in its magnetic order", "program": "dft", "known_error": "In our tests of HSE06 on 15 magnetic insulators, beside four in which it gave no value or didn't finish, the electronic permittivity was typically 6% from the measured one, and no crystal's mean error was much over 10%, except in two compounds of Eu, whose values were 20 and 51% too high, but no tested crystal had a moment on a 4d or 5d metal."}, "notes": ["The indices and the reflectance, at normal incidence, hold well below the gap and above the vibrations, and the polarisability is by Clausius and Mossotti's relation. A single permittivity is a mean over directions, and the single index and the reflectance follow from the mean electronic permittivity. The principal indices are listed lowest first, and the birefringence is their spread.", "Tensors have x along a and y in the plane of a and b, and a Born tensor is that of the atom at its site's listed position, with a row for each direction of the field. An element's sites are numbered in the structure's order.", "The structure's stability wasn't tested in HSE06.", "The values leave out spin–orbit coupling.", "The remaining notes are on the crystal's structure and ground state.", "The magnetic orders were compared without spin–orbit coupling, which is strong on Re, and can change which is lowest.", "r²SCAN can choose the wrong magnetic order, or give one to a crystal that really has none."], "caution": "Some of these results are doubtful; see the notes after them.", "values": {"electronic_permittivity": 4.63, "refractive_index": 2.15, "principal_refractive_indices": [2.117, 2.168, 2.168], "birefringence": 0.051, "reflectance_below_the_gap": 0.133, "electronic_polarisability_Å3_per_formula_unit": 28.1, "electronic_permittivity_tensor": [[4.7, 0, 0], [0, 4.7, 0], [0, 0, 4.48]], "born_charges_e": [{"site": "Sc", "mean": 3.94, "tensor": [[4.05, 0.3, -0.32], [0.2, 3.91, -0.46], [-0.43, 0.16, 3.88]]}, {"site": "Re", "mean": 7.7, "tensor": [[8.21, -0.31, 0], [0.31, 8.21, 0], [0, 0, 6.67]]}, {"site": "O1", "mean": -2.63, "tensor": [[-2.09, 0.9, -0.39], [0.8, -3.15, 1.09], [-0.49, 1.3, -2.66]]}, {"site": "O2", "mean": -2.59, "tensor": [[-2.81, -0.34, -0.14], [-0.23, -2.65, 0.12], [-0.02, -0.09, -2.33]]}]}, "structure": {"cell": {"a": 9.25, "c": 8.698}, "sites": [["Sc", "18f", 0.0329, 0.2489, 0.6401], ["Re", "3a", 0, 0, 0], ["O", "18f", 0.0243, 0.1858, 0.8818], ["O", "18f", 0.0245, 0.217, 0.3945]], "relaxed_in": "r²SCAN", "starting_structure": "a calculated one from the Materials Project"}, "ground_state": {"method": "r²SCAN", "program": "dft", "energy_above_hull_meV_per_atom": 14, "magnetic_order": "antiferromagnetic", "kind_of_order_is_decided_in_this_method": false}, "notes_on_the_results": {"notes": ["Where the gap without exact exchange is narrow or closed, as it is here, HSE06's electronic permittivity can be far off.", "The remaining notes are on the crystal's structure and ground state.", "The magnetic order is undecided, since the lowest states are too close to rank with confidence.", "The gap depends on the order: in r²SCAN and on the same k-points, another state, with a net moment of 1.0 μB per formula unit, has a gap that is 0.15 eV narrower.", "Without a U, the gap in r²SCAN of a compound with moments on an open d shell can be several times too narrow."]}, "run_times": {"this_property": ["HSE06 single point (38 atoms, 3×3×3 k-mesh, spin-polarised): 39 s on 16 vCPUs (AMD EPYC).", "HSE06 DFPT permittivity and Born charges with their ground state (38 atoms, 3×3×3 k-mesh, further k-points of its own for the field's response, spin-polarised): 7.6 min on 32 vCPUs (Intel Xeon).", "Together these used 4.2 vCPU-hours."]}}